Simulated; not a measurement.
{"formula": "Cu3O2(AsF6)", "space_group": "C2/m", "property": "magnetic ground state among collinear orders", "method": {"name": "r²SCAN+rVV10", "program": "dft", "known_error": "On oxides and halides that come out as metals without a U in our tests, it told rightly whether a magnet has a net moment or is an antiferromagnet in 25 of 44, and gave moments to 32 of 38 that have no magnetic order. Its competing phases and elements may have used any of our builds. Put on one zero, their energies agreed within 0.13 meV per atom in nine of ten, but about one magnetic run in fifty ended in another state."}, "notes": ["The moments are spins alone, and a site's is that within a sphere whose radius is about 0.4 of its atom's shortest bond.", "A label such as Cu1 counts that element's sites, in the structure's order.", "r²SCAN binds monovalent Cu in oxides too weakly against divalent Cu and the metal, by about 0.1 eV for each Cu atom in our test against measurement. So it makes Cu₂O unstable against CuO and Cu, though the real one is stable.", "Without a U, r²SCAN+rVV10 can turn an insulating oxide or halide with moments into a metal.", "r²SCAN+rVV10 can give a metal moments that are too large, or that the real one lacks, and can choose the wrong order."], "caution": "Some of these results are doubtful; see the notes after them.", "values": {"magnetic_order": "ferromagnetic", "kind_of_order_is_decided_in_this_method": false, "net_moment_μB_per_formula_unit": 2.0, "magnetisation_T": 0.14, "site_moments_μB": {"Cu1": 0.41, "Cu2": 0.44, "O": 0.23}, "spin_polarisation_at_fermi_level_percent": -100, "whole_band_gap_of_the_insulating_spin_eV": 2.25, "list_of_orders": [{"order": "parallel spins", "energy_meV_per_magnetic_atom": 0}, {"order": "spins opposed in none of the Cu1–Cu2 pairs at 3.05 Å, none of the Cu2–Cu2 pairs at 3.05 Å and all of the Cu1–Cu1 pairs at 5.09 Å", "energy_meV_per_magnetic_atom": 0.3}, {"order": "spins opposed in 1/4 of the Cu1–Cu2 pairs at 3.05 Å, half of the Cu2–Cu2 pairs at 3.05 Å and none of the Cu1–Cu1 pairs at 5.09 Å", "energy_meV_per_magnetic_atom": 23}]}, "structure": {"cell": {"a": 10.561, "b": 6.107, "c": 5.088, "beta": 91.48}, "sites": [["Cu", "2a", 0, 0, 0], ["Cu", "4e", 0.25, 0.25, 0], ["As", "2d", 0, 0.5, 0.5], ["O", "4i", 0.1642, 0, 0.9465], ["F", "4i", 0.4138, 0, 0.1999], ["F", "8j", 0.1001, 0.2985, 0.3813]], "relaxed_in": "r²SCAN+rVV10", "starting_structure": "a calculated one from the Alexandria database"}, "ground_state": {"method": "r²SCAN+rVV10", "program": "dft", "energy_above_hull_meV_per_atom": 166}, "notes_on_the_results": {"notes": ["By their coarse meshes of k-points, the list's energies can be several meV off.", "The polarisation is averaged over about 0.1 eV, and is negative since it favours the minority spin.", "The magnetic order is undecided, since the lowest states are too close to rank with confidence. One of them has opposed spins and no net moment, and the values are for another.", "This is the lowest state found from 12 collinear starts. The list's distances and energies, per Cu, are from rougher runs with fewer k-points, on the structure relaxed from parallel spins. With the full k-points, and relaxed only where that promised a gain, the best other state lies within 0.1 meV per Cu of it. The list leaves out further states, from +26 up.", "It is a half-metal, with its gap in the majority spin."]}}